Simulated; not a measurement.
{"formula": "La5Pd2Ge", "space_group": "I4/mcm", "property": "plasma frequency and Fermi velocity", "method": {"name": "r²SCAN", "program": "The DFT code and BoltzTraP2 26.3.1", "known_error": "In our tests on 28 metals, its plasma frequencies missed the measured ones by 13% in the median and were mostly too high, most of all in the magnets Fe and FeSn, at 1.7 and 2.6 times the measured."}, "notes": ["BoltzTraP2 interpolated the bands from 834 irreducible k-points. The sums over the Fermi surface are at 300 K, without spin–orbit coupling. The plasma frequency is Drude's, unscreened. All electrons are taken to have one mean free path λ, which isn't calculated. Correlations that make electrons heavier are left out.", "These are the figures of the magnetic order that is given, and can change much with that order."], "caution": "The crystal's structure or ground state is in some doubt; see the notes after the results.", "structure": {"cell": {"a": 8.188, "c": 13.486}, "sites": [["La", "4c", 0, 0, 0], ["La", "16l", 0.1626, 0.6626, 0.1454], ["Pd", "8h", 0.37, 0.87, 0], ["Ge", "4a", 0, 0, 0.25]], "relaxed_in": "r²SCAN", "starting_structure": "a calculated one from the Alexandria database"}, "values": {"plasma_frequency_eV": 2.1, "rms_fermi_velocity_1e5_m_per_s": 2.44, "resistivity_times_mean_free_path_1e-16_ohm_m2": 29.3, "lowest_plasma_frequency_eV": 1.48, "highest_plasma_frequency_eV": 2.35, "resistivity_times_mean_free_path_along_best_axis_1e-16_ohm_m2": 24.1, "resistivity_times_mean_free_path_along_worst_axis_1e-16_ohm_m2": 52.2, "spin_polarisation_of_current_percent": 4}, "ground_state": {"method": "r²SCAN", "program": "dft", "energy_above_hull_meV_per_atom": 44, "magnetic_order": "ferromagnetic", "kind_of_order_is_decided_in_this_method": false}, "notes_on_the_results": {"notes": ["The plasma frequency is 2.35 eV in the ab plane and 1.48 along c, with a root mean square of 2.10.", "The resistivity times λ is 24.1 × 10⁻¹⁶ Ω m² in the ab plane and 52.2 along c, with a harmonic mean of 29.3.", "The mean plasma frequency is 1.51 eV for the majority spin and 1.46 eV for the minority spin, which add in squares. In these sums the two spins have 0.43 and 0.37 states per eV and atom, with root-mean-square velocities of 2.39 and 2.50 × 10⁵ m/s. With one relaxation time, the current's spin polarisation is 4%, in favour of the majority spin.", "The remaining notes are on the crystal's structure and ground state.", "The magnetic order is undecided, since the lowest states are too close to rank with confidence. DFT often gives a metal weak moments that the real one lacks, so this one's may not be real."]}, "run_times": {"this_property": ["r²SCAN single point with band energies, 10 runs (16 atoms, 200 k-points, spin-polarised): from 59 s (bands at 27 k-points) to 6.4 min (bands at 417 k-points) on 16 vCPUs, summing to 28 min.", "BoltzTraP2, band interpolation and Boltzmann transport, 5 runs (16 atoms): from 4 s (24 bands, 27 irreducible k-points) to 13 s (25 bands, 834 irreducible k-points) on 4 vCPUs (Intel Xeon), summing to 33 s.", "Together these used 7.5 vCPU-hours."]}}